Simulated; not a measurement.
{"series": "Loss of L from BH3L as a neutral molecule, in the gas", "what_changes": "the ligand L", "about": "These values are gathered from the members' own records, and the series may have further members that aren't given here. A pair of members is compared in the methods that have both. The methods disagree on it if two put it in opposite orders, each by more than any stated margin, and it's otherwise too close to tell if one is within that margin. Signs are counted likewise. A percentage is null where the mean size is within the margin. Agreement between methods doesn't show that they're right.", "quantities": [{"quantity": "the reaction's enthalpy at 298 K, in kJ/mol", "methods_and_checks": ["Single points, in Gaussian bases, on PBE0-D3(BJ) structures, with shared vibrational and spin–orbit terms. CCSD(T) is in a triple-zeta basis, with MP2's correction to quadruple zeta. A member may never have been made. The check that follows covers only the members that are marked as within it. On 25 measured binding enthalpies of neutral ligands (mostly CO on transition metals, and amines and ethers on group 13), ωB97M-V is off by a mean of 13 kJ/mol (12%), and misses the marks that were set beforehand."], "members": [{"member": "BH3(CO) (L = CO, carbonyl)", "note": "It's within the check.", "ωB97M-V": 108.2, "PBE0-D3(BJ)": 145.2, "r²SCAN-D4": 151.8, "ωB97M(2)": 104.4, "CCSD(T)": 94.1}, {"member": "BH3(PH3) (L = PH3, phosphine)", "note": "It's within the check.", "ωB97M-V": 94.4, "PBE0-D3(BJ)": 118.8, "r²SCAN-D4": 116.3, "ωB97M(2)": 95.3, "CCSD(T)": 90.0}, {"member": "BH3(PMe3) (L = PMe3, trimethylphosphine)", "note": "It's within the check.", "ωB97M-V": 162.6, "PBE0-D3(BJ)": 186.6, "r²SCAN-D4": 184.7, "ωB97M(2)": 162.6, "CCSD(T)": 156.2}, {"member": "BH3(AsH3) (L = AsH3, arsine)", "note": "It's within the check.", "ωB97M-V": 62.9, "PBE0-D3(BJ)": 84.1, "r²SCAN-D4": 78.2, "ωB97M(2)": 65.0, "CCSD(T)": 60.1}, {"member": "BH3(NH3) (L = NH3, ammine)", "note": "It's within the check.", "ωB97M-V": 117.4, "PBE0-D3(BJ)": 131.4, "r²SCAN-D4": 127.0, "ωB97M(2)": 118.4, "CCSD(T)": 113.7}, {"member": "BH3(NH2Me) (L = NH2Me, methylamine)", "note": "It's within the check.", "ωB97M-V": 140.3, "PBE0-D3(BJ)": 152.7, "r²SCAN-D4": 149.5, "ωB97M(2)": 142.3, "CCSD(T)": 138.0}, {"member": "BH3(NHMe2) (L = NHMe2, dimethylamine)", "note": "It's within the check.", "ωB97M-V": 152.0, "PBE0-D3(BJ)": 161.6, "r²SCAN-D4": 159.3, "ωB97M(2)": 155.2, "CCSD(T)": 151.8}, {"member": "BH3(NMe3) (L = NMe3, trimethylamine)", "note": "It's within the check.", "ωB97M-V": 154.5, "PBE0-D3(BJ)": 160.6, "r²SCAN-D4": 159.2, "ωB97M(2)": 158.7, "CCSD(T)": 156.0}, {"member": "BH3(py) (L = py, pyridine)", "note": "It's within the check.", "ωB97M-V": 136.6, "PBE0-D3(BJ)": 152.2, "r²SCAN-D4": 150.8, "ωB97M(2)": 138.4, "CCSD(T)": 134.0}, {"member": "BH3(NCMe) (L = NCMe, acetonitrile)", "note": "It's within the check. ", "ωB97M-V": 83.8, "PBE0-D3(BJ)": 108.4, "r²SCAN-D4": 108.4, "ωB97M(2)": 82.5, "CCSD(T)": 76.9}, {"member": "BH3(OH2) (L = OH2, aqua)", "note": "It's within the check.", "ωB97M-V": 51.5, "PBE0-D3(BJ)": 59.0, "r²SCAN-D4": 58.6, "ωB97M(2)": 50.3, "CCSD(T)": 46.4}, {"member": "BH3(OMe2) (L = OMe2, dimethyl ether)", "note": "It's within the check.", "ωB97M-V": 81.5, "PBE0-D3(BJ)": 84.9, "r²SCAN-D4": 85.6, "ωB97M(2)": 83.2, "CCSD(T)": 80.6}, {"member": "BH3(thf) (L = thf, tetrahydrofuran)", "note": "It's within the check.", "ωB97M-V": 88.2, "PBE0-D3(BJ)": 92.3, "r²SCAN-D4": 92.5, "ωB97M(2)": 89.2, "CCSD(T)": 86.4}, {"member": "BH3(SMe2) (L = SMe2, dimethyl sulfide)", "note": "It's within the check.", "ωB97M-V": 107.7, "PBE0-D3(BJ)": 126.2, "r²SCAN-D4": 124.8, "ωB97M(2)": 108.0, "CCSD(T)": 103.0}], "agreement": {"margin": 4.0, "all methods": {"on_each_member's_sign": {"agree": 14, "disagree": 0}, "on_each_pair's_order": {"agree": 79, "disagree": 3, "too_close_to_tell": 9}}, "PBE0-D3(BJ) against ωB97M-V": {"on_each_member's_sign": {"agree": 14, "disagree": 0}, "on_each_pair's_order": {"agree": 84, "disagree": 2, "too_close_to_tell": 5}, "mean_difference": 15.9, "mean_absolute_difference_as_percent_of_the_mean_size": 14.4, "mean_absolute_difference_in_changes_between_members_as_percent_of_their_mean_size": 26.9}, "r²SCAN-D4 against ωB97M-V": {"on_each_member's_sign": {"agree": 14, "disagree": 0}, "on_each_pair's_order": {"agree": 82, "disagree": 2, "too_close_to_tell": 7}, "mean_difference": 14.7, "mean_absolute_difference_as_percent_of_the_mean_size": 13.3, "mean_absolute_difference_in_changes_between_members_as_percent_of_their_mean_size": 28.2}, "ωB97M(2) against ωB97M-V": {"on_each_member's_sign": {"agree": 14, "disagree": 0}, "on_each_pair's_order": {"agree": 86, "disagree": 0, "too_close_to_tell": 5}, "mean_difference": 0.85, "mean_absolute_difference_as_percent_of_the_mean_size": 1.6, "mean_absolute_difference_in_changes_between_members_as_percent_of_their_mean_size": 5.5}, "CCSD(T) against ωB97M-V": {"on_each_member's_sign": {"agree": 14, "disagree": 0}, "on_each_pair's_order": {"agree": 85, "disagree": 0, "too_close_to_tell": 6}, "mean_difference": -3.89, "mean_absolute_difference_as_percent_of_the_mean_size": 3.7, "mean_absolute_difference_in_changes_between_members_as_percent_of_their_mean_size": 9.7}}}, {"quantity": "the length of the bond that breaks, in Å", "methods_and_checks": ["Relaxed in PBE0-D3(BJ), in the DFT code. On 33 measured gas-phase bond lengths, PBE0-D3(BJ) is off by a mean of 0.009 Å (0.5%), and passes the marks that were set beforehand."], "members": [{"member": "BH3(CO) (L = CO, carbonyl)", "PBE0-D3(BJ)": 1.511}, {"member": "BH3(PH3) (L = PH3, phosphine)", "PBE0-D3(BJ)": 1.911}, {"member": "BH3(PMe3) (L = PMe3, trimethylphosphine)", "PBE0-D3(BJ)": 1.893}, {"member": "BH3(AsH3) (L = AsH3, arsine)", "PBE0-D3(BJ)": 2.051}, {"member": "BH3(NH3) (L = NH3, ammine)", "PBE0-D3(BJ)": 1.637}, {"member": "BH3(NH2Me) (L = NH2Me, methylamine)", "PBE0-D3(BJ)": 1.624}, {"member": "BH3(NHMe2) (L = NHMe2, dimethylamine)", "PBE0-D3(BJ)": 1.623}, {"member": "BH3(NMe3) (L = NMe3, trimethylamine)", "PBE0-D3(BJ)": 1.63}, {"member": "BH3(py) (L = py, pyridine)", "PBE0-D3(BJ)": 1.596}, {"member": "BH3(NCMe) (L = NCMe, acetonitrile)", "PBE0-D3(BJ)": 1.535}, {"member": "BH3(OH2) (L = OH2, aqua)", "PBE0-D3(BJ)": 1.691}, {"member": "BH3(OMe2) (L = OMe2, dimethyl ether)", "PBE0-D3(BJ)": 1.63}, {"member": "BH3(thf) (L = thf, tetrahydrofuran)", "PBE0-D3(BJ)": 1.613}, {"member": "BH3(SMe2) (L = SMe2, dimethyl sulfide)", "PBE0-D3(BJ)": 1.924}]}]}